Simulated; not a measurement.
{"formula": "CaNi2In", "space_group": "Pmma", "property": "optical response and colour of a metal", "method": {"name": "r²SCAN", "program": "dft", "known_error": "In our tests on 21 metals, its reflectance near 633 nm missed the measured one by 4 percentage points in the median, but by 19 to 28 in copper, TiN and AuAl₂, and in an earlier test by 38 in VN."}, "notes": ["The spectrum is that of independent particles, without local fields or spin–orbit coupling. The free electrons' damping isn't calculated, but taken as 0.1 eV. The transitions between bands are smeared by 0.1 eV, and their lifetimes, which would smooth peaks and dips, are left out.", "A reflectance is a flat surface's at normal incidence, and the colour is that of its mirror reflection in daylight. They and ε are means over polarisations. The film is free-standing and has that mean ε, and the sunlight is AM1.5G. The sphere is far smaller than the wavelength, and a value for a range is a mean over photon energy.", "The lowest plasmon is taken as the first energy at which ε₁ rises through zero with an ε₂ under 2, or under 5 if that zero is sharp. The strongest peak of energy loss can lie far higher. Over 8 eV ε₁ often grazes zero, so the plasmon can be many eV wide, and another zero could have counted. Its energy hasn't been tested against measurement."], "structure": {"cell": {"a": 5.054, "b": 4.01, "c": 7.077}, "sites": [["Ca", "2e", 0.25, 0, 0.2877], ["Ni", "2b", 0, 0.5, 0], ["Ni", "2e", 0.25, 0, 0.906], ["In", "2f", 0.25, 0.5, 0.6647]], "relaxed_in": "r²SCAN", "starting_structure": "a calculated one, made by putting other elements into a structure from the Materials Project or the Crystallography Open Database and relaxing it with the learned potential PET-OMat"}, "values": {"unscreened_plasma_energy_of_free_electrons_eV": 4.26, "least_unscreened_plasma_energy_over_polarisations_eV": 3.83, "polarisation_of_plasmon_and_onset": "along a", "lowest_plasmon_eV": 11.69, "interband_onset_eV": null, "reflectance_percent": {"450 nm": 50, "550 nm": 57, "633 nm": 60, "650 nm": 60}, "permittivity_at_633_nm": {"ε1": -6.7, "ε2": 17}, "interband_ε2": {"0.5 eV": 71, "0.75 eV": 52, "1 eV": 31, "1.25 eV": 22, "1.5 eV": 20, "2 eV": 17, "3 eV": 9.9, "5 eV": 5.5}, "plasmonic_quality_−ε1/ε2_at_633_nm": 0.38, "colour_CIELAB": {"L*": 80, "a*": 0, "b*": 7, "C*": 7}, "sunlight_absorbed_by_an_opaque_piece_percent": 37, "daylight_through_a_10_nm_film_percent": 30, "width_of_hyperbolic_range_eV": 0.0, "absorption_of_a_small_sphere_in_water_um2_per_um3": {"400 to 700 nm": 22, "700 to 1350 nm": 5.7}, "mean_interband_ε2_from_800_to_2500_nm": 36}, "ground_state": {"method": "r²SCAN", "program": "dft", "energy_above_hull_meV_per_atom": 7, "magnetic_order": "none"}, "notes_on_the_results": {"notes": ["The free electrons' plasma energy is 4.26 eV (4.9 along a, 3.8 along b and 4.0 along c). The plasmon is given for light polarised along a, where the crystal conducts best. With the transitions between bands, the lowest plasmon lies at 11.69 eV, where that polarisation's ε₁ rises through zero and ε₂, with the free electrons' part, is 0.95.", "For light polarised along a, the ε₂ of the transitions between bands is already over 1 at 0.3 eV, the lowest energy that is looked at, so no onset is given. A clear window, in which it stays under 1 just above the plasmon, is looked for only where the plasmon lies under 5 eV.", "At 633 nm, depending on the polarisation, it reflects 59% along a, 61% along b and 61% along c, a contrast of 3 points by the unrounded values.", "The absorption of a small sphere of it in water has no strong, clear peak between 0.5 and 5 eV, but rises to 98 μm² per μm³ by 5 eV. The sphere's plasmon needs ε₁ near −3.5 and a small ε₂.", "From 7.01 eV to 7.48 eV, ε₁ is negative for one polarisation and positive for another. But to count as hyperbolic it has to be larger in size than ε₂ in both, and no such range is 0.05 eV wide. Within that stretch it comes nearest at 7.28 eV, where ε is −0.36 + 2.7i along a, 0.31 + 3.0i along b and −1.2 + 2.6i along c."]}, "run_times": {"this_property": ["r²SCAN single point with independent-particle optics (8 atoms, 420 k-points, 73 empty bands): 39 min on 4 vCPUs (AMD EPYC)."]}}